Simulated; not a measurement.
{"formula": "MoTeS", "space_group": "R3m", "property": "spin–orbit splittings at the band edges", "method": {"name": "r²SCAN with spin–orbit coupling", "program": "dft", "known_error": "In our tests on 11 semiconductors with no atom heavier than tellurium, r²SCAN's split-off energies were typically 5% under the measured ones (in Carrier and Wei, arXiv:cond-mat/0403409), while its gaps are usually too narrow, and its spin splittings have had only one test against measurement (Sakano et al., arXiv:1205.3005)."}, "notes": ["The bands, and so the gap, were made self-consistent with spin–orbit coupling, with no atom moved.", "Coordinates of k are in the reciprocal axes of the conventional cell.", "The remaining notes are on the crystal's structure and ground state.", "Without spin–orbit coupling, a narrow gap in r²SCAN+rVV10 of a compound of Sb, Te, Hg or Tl can be too wide as well as too narrow."], "structure": {"cell": {"a": 3.355, "c": 19.643}, "sites": [["Mo", "3a", 0, 0, 0], ["Te", "3a", 0, 0, 0.4298], ["S", "3a", 0, 0, 0.2588]], "relaxed_in": "r²SCAN+rVV10", "starting_structure": "a calculated one from the Open Quantum Materials Database"}, "values": {"r²SCAN_gap_without_the_coupling_eV": 0.61, "r²SCAN_gap_with_the_coupling_eV": 0.6, "valence_top_at": "zone-boundary point k = (0, 0, 1.5)", "conduction_bottom_at": "near k = (0.21, 0.19, 0.01)", "valence_spin_splitting_meV": 0, "valence_spin_splitting_coefficient_α_eV_Å": "under 0.05", "conduction_spin_splitting_meV": 23}, "ground_state": {"method": "r²SCAN+rVV10", "program": "dft", "energy_above_hull_meV_per_atom": 56, "magnetic_order": "none"}, "notes_on_the_results": {"notes": ["Without the coupling, neither edge is a threefold level that lies clear of the other bands, so no split-off energy is given.", "Spins at the valence edge: the band's two branches lie within 1 meV of each other. Near the zone-boundary point k = (0, 0, 1.5) they have no splitting that is linear in k, or one with a coefficient under 0.05 eV Å. The fit gives about 0.047, which is too small to be resolved here.", "Spins at the conduction edge: the band's two branches lie 23 meV apart. The edge is a valley away from the k-points at which time reversal makes them meet, so it has no linear coefficient."]}, "run_times": {"this_property": ["r²SCAN single point, 2 runs (3 atoms): 8 s (196 k-points) and 9 s (722 k-points) on 4 vCPUs (AMD EPYC).", "r²SCAN single point with band energies, 3 runs (3 atoms, 432 k-points): from 6 s (bands at 8 k-points) to 10 s (bands at 214 k-points) on 4 vCPUs (AMD EPYC), summing to 23 s.", "r²SCAN+SOC single point with band energies (3 atoms, 256 k-points, with a search for the band edges over many further k-points): 12 s on 4 vCPUs (AMD EPYC).", "Together these used 3.5 vCPU-minutes."]}}